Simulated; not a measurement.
{"formula": "ScN", "space_group": "Fm-3m", "property": "orbital make-up of the electronic states", "method": {"name": "r²SCAN, with Löwdin's projections of the states", "program": "our DFT code", "known_error": "In our tests on 61 crystals, our DFT code and VASP agreed within 0.05 eV on a centre and 1 point on a share nine times in ten, but another choice of orbitals often changes a share by 10 to 60% of itself, and typically moves a centre by 0.1 eV, or by 0.3 for an early metal's d and 0.7 for a metal's p."}, "notes": ["Our DFT code projects the states on free atoms' orbitals, made orthogonal by Löwdin's method, and our own script averages over energy, so counts and shares are approximate.", "A shell's centre is the mean energy of the middle 80% of its filled states, over all its element's atoms, and its marks are the means around their 10% and 90% points. Its count includes its share of the bonds, so a formally empty shell has one too.", "What a shell has below the lowest energy that is counted, as in the 2s bands of N, O and F, is left out, so its count can be short.", "Energies are from the valence-band top, and states are counted down to −12 eV. A shell may have gaps between its marks, so its centre is a mean and needn't be a level. Weight in a distant band can pull a mark far out, and the centre too.", "The shares of the highest filled and the lowest empty state are means over any states that are degenerate with them. Those within 0.3 eV can differ, since a flatter band nearby can outweigh that state.", "The rest of the states lies in shells that aren't named, such as most elements' outer s, or in no orbital, as between the atoms. Most metals' empty p shells aren't projected on, so their neighbours' counts and shares take in part of that weight.", "The d shell of Sc is wide enough to take in part of the neighbours' states, so its weight in the filled states can be too high."], "caution": "The crystal's structure or ground state is in some doubt; see the notes after the results.", "values": {"filled_shells": {"Sc 3d": {"electrons_per_atom": 1.4, "centre_eV": -2.58, "lower_mark_eV": -4.0, "upper_mark_eV": -1.5}, "N 2p": {"electrons_per_atom": 4.3, "centre_eV": -2.52, "lower_mark_eV": -3.9, "upper_mark_eV": -1.3}}, "shares_within_0.3_eV_of_the_valence_band_top_percent": {"N 2p": 92, "Sc 3d": 6, "the rest": 2}, "shares_within_0.3_eV_of_the_conduction_band_bottom_percent": {"Sc 3d": 92, "N 2p": 6, "the rest": 1}, "shares_of_the_highest_filled_state_percent": {"N 2p": 98, "the rest": 2}, "shares_of_the_lowest_empty_state_percent": {"Sc 3d": 99, "the rest": 1}}, "structure": {"cell": {"a": 4.498}, "sites": [["Sc", "4a", 0, 0, 0], ["N", "4b", 0.5, 0.5, 0.5]], "relaxed_in": "r²SCAN", "starting_structure": "a measured one from the Crystallography Open Database"}, "ground_state": {"method": "r²SCAN", "program": "our DFT code", "energy_above_hull_meV_per_atom": 0, "magnetic_order": "none"}, "notes_on_the_results": {"notes": ["The remaining notes are on the crystal's structure and ground state.", "In r²SCAN, a gap as narrow as this crystal's is often half the real one, or less."]}, "run_times": {"this_property": ["Our DFT code, r²SCAN single point with density of states (2 atoms, 11×11×11 k-mesh, 21×21×21 k-mesh for the density of states): 2 s on 4 vCPUs (AMD EPYC)."]}}